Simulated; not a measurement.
{"molecule": "CHF2CHF2", "what": "The cross section and rate for the ionisation of 1,1,2,2-tetrafluoroethane by electrons, with its polarisability, in the gas", "formula": "C2H2F4", "smiles": "FC(F)C(F)F", "about": "Each species is calculated as one molecule in vacuum, in its lowest form found. Molecules are chosen to fill series, and some have never been made.", "series": ["The ions of fluoroethanes, in the gas", "The ions of the ethanes XCF2CF2X, in the gas"], "method": {"structure": "The lowest form found of the neutral, a singlet, from starts that the learned potential OrbMol-v2 proposed. It was relaxed in ωB97X-D3(BJ), in PySCF.", "cross_section": "The binary-encounter-Bethe (BEB) model of Kim and Rudd (Phys. Rev. A 50, 3954), a formula with no fitted constant, on the binding and kinetic energies of Hartree–Fock orbitals from PySCF 2.15.1. Those are in def2-TZVP. The level with the largest share (99%) of the orbital that ωB97X-D3(BJ)'s ion lacks is moved to ωB97M-V's vertical ionisation energy, as is any that lies above that, and the others keep Hartree–Fock's energies, which are often too deep. The rates depend strongly on those levels, so they're rougher than the peak. It's the total over all the ions that a collision gives, but leaves out excitation followed by autoionisation. Orbitals of like energies are listed together.", "on_G₀W₀'s_levels": "The same sum, on ωB97X-D3(BJ)'s orbitals in that basis, with their binding energies from PySCF's G₀W₀ (density-fitted, by analytic continuation), and with no level moved. Each estimates a band of the photoelectron spectrum, without spin–orbit coupling, though beyond about 20 eV a real band often breaks up into satellites. Levels that DFT puts deeper than 40 eV only keep DFT's energies, and are marked so. A level's make-up is Löwdin's, in the free atoms' orbitals.", "dipole_and_polarisability": "ωB97M-V without its VV10 term, in PySCF, with all electrons in x2c-TZVPPall and diffuse functions. The polarisability is the electronic part alone, from the dipole in small static fields."}, "checks_against_measurements": ["On 13 measured peak cross sections of main-group molecules (etchants, CO2 and halides of Si, Ga, Ge and Sn), BEB on Hartree–Fock's levels is off by a mean of 1.54 Å² (20.6%), and it misses the limits that were set beforehand (20% in values, 50% in their differences, and 85% of those with the right sign). Its mean signed error is -9.8%, and its largest is 3.71 Å². Its differences between related molecules are 38% off, and 10 of the 11 that are clearly not zero have the right sign. On those 13, BEB on G₀W₀'s levels is off by 22.7%, and misses the limits too. On 7 more (alcohols, oxides of nitrogen and C2H2), which are too few to judge, the two are off by 12.5% and 20.6%, or 16.1% and 19.5% with a rough value for SiMe4.", "The rates, and the cross sections away from the peak, aren't checked.", "On 240 measured photoelectron bands up to 20 eV, of 50 small closed-shell molecules with no metal (matched in order), G₀W₀ is off by a mean of 0.24 eV (1.6%) and at most 1.0 eV, which passes the limit of 3% that was set beforehand. On 58 measured first bands of closed shells, many with heavy atoms, G₀W₀ is off by a mean of 0.15 eV (1.3%) and at most 0.5 eV, which passes the limit of 3% that was set beforehand. Radicals' aren't checked.", "On 16 measured polarisabilities (of hydrides, halides, three metallocenes and OsO4), ωB97M-V is off by a mean of 0.31 Å³ (3.6%), which passes the limit of 6% that was set beforehand, as do its trends. Its mean signed error is -2.2%, and its largest is 0.93 Å³. Its differences between related molecules are 11% off, and 23 of the 23 that are clearly not zero have the right sign."], "doubts": ["Some of these results are doubtful; see the notes after them."], "vertical_ionisation_energy_eV": {"ωB97M-V": 12.7, "PBE0-D3(BJ)": 12.46, "r²SCAN-D4": 12.02, "B2GP-PLYP-D3(BJ)": 12.84, "CCSD(T)": 13.09}, "Hartree–Fock_orbitals_[binding_eV,kinetic_eV,electrons]": [[14.5, 63.6, 2, "moved to the ionisation energy"], [16.7, 72.7, 2], [17.3, 73.9, 2], [17.7, 93.9, 2], [18.0, 90.8, 2], [18.8, 87.7, 4], [19.3, 84.9, 2], [20.8, 80.1, 2], [21.1, 65.7, 2], [21.8, 75.4, 2], [22.4, 62.4, 4], [25.4, 65.3, 2], [29.0, 61.7, 2], [44.2, 105.4, 4], [45.9, 95.2, 4], [311.2, 436.2, 4], [716.6, 1013.4, 8]], "BEB_cross_section_Å²": {"15 eV": 0.113, "20 eV": 0.601, "30 eV": 2.67, "50 eV": 5.35, "70 eV": 6.58, "100 eV": 7.21, "200 eV": 6.75, "500 eV": 4.51, "1000 eV": 2.89}, "its_peak": {"eV": 118, "Å²": 7.28}, "BEB_rate_coefficient_for_Maxwellian_electrons_m³_per_s": {"kT = 2 eV": {"value": 1.7e-17, "with_the_methods'_highest_and_lowest_ionisation_energies": [1.4e-17, 2.4e-17]}, "kT = 3 eV": {"value": 2.5e-16, "with_the_methods'_highest_and_lowest_ionisation_energies": [2.3e-16, 3.1e-16]}, "kT = 5 eV": {"value": 2.9e-15, "with_the_methods'_highest_and_lowest_ionisation_energies": [2.8e-15, 3.2e-15]}, "kT = 10 eV": {"value": 2.6e-14, "with_the_methods'_highest_and_lowest_ionisation_energies": [2.5e-14, 2.7e-14]}}, "on_G₀W₀'s_levels": {"G₀W₀_levels_[binding_eV,kinetic_eV,electrons,make-up]": [[13.2, 71.4, 2, "55% F 2p, 26% C 2p"], [15.1, 78.8, 2, "76% F 2p"], [15.4, 95.9, 2, "100% F 2p"], [15.8, 77.9, 2, "78% F 2p"], [15.9, 91.9, 2, "99% F 2p"], [16.4, 88.2, 4, "99% F 2p"], [17.0, 85.1, 2, "96% F 2p"], [19.1, 59.4, 2, "56% F 2p, 29% C 2p"], [19.1, 82.5, 2, "81% F 2p"], [20.1, 63.1, 2, "58% F 2p, 36% C 2p"], [20.1, 77.3, 2, "74% F 2p"], [20.5, 57.3, 2, "50% F 2p, 34% C 2p"], [23.1, 65.4, 2, "40% F 2p, 20% C 2s"], [25.9, 64.6, 2, "35% C 2s, 21% F 2p"], [38.4, 106.0, 4, "83% F 2s"], [40.1, 93.8, 4, "72% F 2s"], [284.7, 435.7, 4, "99% C 1s", "DFT's"], [674.7, 1012.8, 8, "100% F 1s", "DFT's"]], "BEB_cross_section_Å²": {"15 eV": 0.074, "20 eV": 0.976, "30 eV": 3.55, "50 eV": 6.52, "70 eV": 7.81, "100 eV": 8.42, "200 eV": 7.74, "500 eV": 5.11, "1000 eV": 3.26}, "its_peak": {"eV": 112, "Å²": 8.46}, "BEB_rate_coefficient_for_Maxwellian_electrons_m³_per_s": {"kT = 2 eV": 2.1e-17, "kT = 3 eV": 3.5e-16, "kT = 5 eV": 4.1e-15, "kT = 10 eV": 3.4e-14}, "agreement": "Its first level, at 13.20 eV, is 4% above ωB97M-V's vertical ionisation energy. Its peak is 16% above that on Hartree–Fock's levels, and its rate at kT = 3 eV is 38% above theirs."}, "in_ωB97M-V": {"dipole_moment_D": 0.0, "mean_polarisability_Å³": 4.63}, "atoms_in_ωB97X-D3(BJ)_Å": "F 0.000 0.000 0.000; C -0.500 -0.959 -0.817; F -0.078 -2.164 -0.364; C -2.025 -0.916 -0.744; F -2.447 0.290 -1.197; F -2.526 -1.874 -1.560; H -0.131 -0.802 -1.834; H -2.395 -1.073 0.274", "notes_on_the_results": {"doubts": ["ωB97M-V is 0.40 eV from CCSD(T) for the vertical ionisation energy, so the main value is unsure."]}, "run_times": ["ωB97X-D3(BJ) relaxations of a neutral species, with its vibrations, and its single points in four functionals and with spin–orbit coupling, and its ions at that structure, its Hartree–Fock orbitals and its dipole in small fields, in PySCF (8 atoms): 303 s on 4 vCPUs (AMD EPYC).", "ωB97X-D3(BJ) single points of a neutral and its cation, with the neutral's Hartree–Fock orbitals and G0W0 levels, in PySCF (8 atoms): 32 s on 4 vCPUs (AMD EPYC)."]}